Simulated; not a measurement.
{"formula": "Ag3O4", "space_group": "P2_1/c", "property": "optical response and colour of a metal", "method": {"name": "r²SCAN", "program": "dft", "known_error": "In our tests on 21 metals, its reflectance near 633 nm missed the measured one by 4 percentage points in the median, but by 19 to 28 in copper, TiN and AuAl₂, and in an earlier test by 38 in VN."}, "notes": ["The spectrum is that of independent particles, without local fields or spin–orbit coupling. The free electrons' damping isn't calculated, but taken as 0.1 eV. The transitions between bands are smeared by 0.1 eV, and their lifetimes, which would smooth peaks and dips, are left out.", "A reflectance is a flat surface's at normal incidence, and the colour is that of its mirror reflection in daylight. They and ε are means over polarisations. The film is free-standing and has that mean ε, and the sunlight is AM1.5G. The sphere is far smaller than the wavelength, and a value for a range is a mean over photon energy.", "r²SCAN puts the filled d bands of Ag too high, so any transitions from them begin too low, in a true metal by some tenths of an eV. These are the figures of the magnetic order that is given, and can change much with that order. The plasma energy and colour can be far off if the moments are false.", "The lowest plasmon is taken as the first energy at which ε₁ rises through zero with an ε₂ under 2, or under 5 if that zero is sharp.", "The remaining notes are on the crystal's structure and ground state.", "Without a U, r²SCAN can turn an insulating oxide or halide with moments into a metal.", "r²SCAN can give a metal moments that are too large, or that the real one lacks, and can choose the wrong order."], "caution": "The crystal's structure or ground state is in some doubt; see the notes after the results.", "values": {"unscreened_plasma_energy_of_free_electrons_eV": 1.82, "least_unscreened_plasma_energy_over_polarisations_eV": 1.57, "polarisation_of_plasmon_and_onset": "in the direction in which the crystal conducts best", "lowest_plasmon_eV": null, "interband_onset_eV": null, "reflectance_percent": {"450 nm": 48, "550 nm": 39, "633 nm": 39, "650 nm": 39}, "permittivity_at_633_nm": {"ε1": 12, "ε2": 11}, "interband_ε2": {"0.5 eV": 16, "0.75 eV": 5.3, "1 eV": 4.3, "1.25 eV": 3.7, "1.5 eV": 4.9, "2 eV": 12, "3 eV": 13, "5 eV": 2.0}, "colour_CIELAB": {"L*": 69, "a*": 2, "b*": -8, "C*": 8}, "sunlight_absorbed_by_an_opaque_piece_percent": 63, "daylight_through_a_10_nm_film_percent": 32, "width_of_hyperbolic_range_eV": 0.0, "absorption_of_a_small_sphere_in_water_um2_per_um3": {"400 to 700 nm": 13, "700 to 1350 nm": 3.3}, "mean_interband_ε2_from_800_to_2500_nm": 5.8}, "structure": {"cell": {"a": 3.629, "b": 9.211, "c": 5.679, "beta": 105.58}, "sites": [["Ag", "2a", 0, 0, 0], ["Ag", "4e", 0.2857, 0.1411, 0.5489], ["O", "4e", 0.0472, 0.19, 0.8291], ["O", "4e", 0.476, 0.0466, 0.2732]], "relaxed_in": "r²SCAN", "starting_structure": "a measured one from the Crystallography Open Database"}, "ground_state": {"method": "r²SCAN", "program": "dft", "energy_above_hull_meV_per_atom": 45, "magnetic_order": "ferromagnetic", "kind_of_order_is_decided_in_this_method": false}, "notes_on_the_results": {"notes": ["The free electrons' plasma energy is 1.82 eV (2.0 at 12° from c, 1.8 along b and 1.6 at 27° from a). The plasmon is given for light polarised in the direction in which the crystal conducts best. That polarisation's ε₁ first rises through zero at 0.76 eV, but with an ε₂ of 6.8 that is too damped to count as a plasmon. That polarisation has no plasmon up to 24 eV.", "Up to 8 eV, the mean ε₂ of the transitions between bands has a local peak of 17 at 2.6 eV. For light polarised in the direction in which the crystal conducts best, the ε₂ of the transitions between bands is already over 1 at 0.3 eV, the lowest energy that is looked at, so no onset is given.", "At 633 nm, by axis, ε is 6.4 + 7.8i at 6° from a, 13 + 13i nearly perpendicular to the ab plane and 15 + 13i along b. Depending on the polarisation, the reflectance runs from 32 to 43%, a contrast of 12 points by the unrounded values.", "Between 0.5 and 5 eV, a small sphere of it in water absorbs with its most prominent peak at 4.28 eV, where its cross-section for each volume is 126 μm² per μm³ and ε is −2.9 + 2.4i for the polarisation that absorbs most. The sphere's plasmon needs ε₁ near −3.5 and a small ε₂.", "From 3.64 eV to 5.18 eV, ε₁ is negative for one polarisation and positive for another, and that is the widest of several such stretches. But to count as hyperbolic it has to be larger in size than ε₂ in both, and no such range is 0.05 eV wide. Within that stretch it comes nearest at 4.62 eV, where ε is −1.1 + 2.2i along b and 0.75 + 1.4i along a.", "The remaining notes are on the crystal's structure and ground state.", "The magnetic order is undecided, since the lowest states are too close to rank with confidence."]}, "run_times": {"this_property": ["r²SCAN single point with independent-particle optics (14 atoms, 462 k-points, 58 empty bands, spin-polarised): 1.8 h on 16 vCPUs (Intel Xeon)."]}}